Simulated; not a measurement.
{"molecule": "Co(MeCp)(C4H6)", "what": "The cross section and rate for the ionisation of (butadiene)(methylcyclopentadienyl)cobalt by electrons, with its polarisability, in the gas", "formula": "C10H13Co", "ligands": {"MeCp": "methylcyclopentadienyl", "C4H6": "butadiene"}, "about": "Each species is calculated as one molecule in vacuum, in its lowest form found. Molecules are chosen to fill series, and some have never been made.", "series": ["The ions of M(MeCp)(C4H6), in the gas", "The ions of Co(C4H6)X, in the gas", "The ions of Co(MeCp)L (L neutral), in the gas"], "method": {"structure": "The lowest form found of the neutral, a singlet, from starts that the learned potential OrbMol-v2 proposed. It was relaxed in ωB97X-D3(BJ), in PySCF.", "cross_section": "The binary-encounter-Bethe (BEB) model of Kim and Rudd (Phys. Rev. A 50, 3954), a formula with no fitted constant, on the binding and kinetic energies of Hartree–Fock orbitals from PySCF 2.15.1. Those are in def2-TZVP. The level with the largest share (43%) of the orbital that ωB97X-D3(BJ)'s ion lacks is moved to ωB97M-V's vertical ionisation energy, as is any that lies above that, and the others keep Hartree–Fock's energies, which are often too deep. The rates depend strongly on those levels, so they're rougher than the peak. It's the total over all the ions that a collision gives, but leaves out excitation followed by autoionisation. Orbitals of like energies are listed together. Atoms beyond Ne have that basis uncontracted, and SBKJC core potentials, after Huo and Kim (Chem. Phys. Lett. 319, 576). Ionisation from those cores is left out.", "on_G₀W₀'s_levels": "The same sum, on ωB97X-D3(BJ)'s orbitals in that basis, with their binding energies from PySCF's G₀W₀ (density-fitted, by analytic continuation), and with no level moved. Each estimates a band of the photoelectron spectrum, without spin–orbit coupling, though beyond about 20 eV a real band often breaks up into satellites. Levels that DFT puts deeper than 40 eV only keep DFT's energies, and are marked so. A level's make-up is Löwdin's, in the free atoms' orbitals.", "dipole_and_polarisability": "ωB97M-V without its VV10 term, in PySCF, with all electrons in x2c-TZVPPall and diffuse functions. The polarisability is the electronic part alone, from the dipole in small static fields."}, "checks_against_measurements": ["On 1 measured peak cross section of a transition metal's compound, BEB on Hartree–Fock's levels is off by 0.30 Å² (2.0%), but that is too few to judge. BEB on G₀W₀'s levels is off by 9.7%.", "The rates, and the cross sections away from the peak, aren't checked.", "On 23 measured first photoelectron bands of transition metals' compounds (mostly closed shells), G₀W₀ is off by a mean of 0.25 eV (2.6%) and at most 0.7 eV, which passes the limit of 5% that was set beforehand. Their deeper levels aren't checked.", "On 16 measured polarisabilities (of hydrides, halides, three metallocenes and OsO4), ωB97M-V is off by a mean of 0.31 Å³ (3.6%), which passes the limit of 6% that was set beforehand, as do its trends. It had no case like this one, so this counts as unchecked."], "doubts": ["Some of these results are doubtful; see the notes after them."], "vertical_ionisation_energy_eV": {"ωB97M-V": 6.7, "PBE0-D3(BJ)": 6.57, "r²SCAN-D4": 6.68, "B2GP-PLYP-D3(BJ)": 7.99}, "Hartree–Fock_orbitals_[binding_eV,kinetic_eV,electrons]": [[7.9, 54.7, 2], [9.2, 41.7, 2], [9.5, 43.9, 2], [10.0, 70.7, 2], [12.1, 31.8, 2], [13.2, 103.5, 2], [13.4, 123.3, 2, "moved to the ionisation energy"], [13.7, 34.3, 2], [13.9, 65.4, 2], [14.2, 82.3, 2], [14.3, 49.0, 2], [14.6, 55.6, 4], [15.1, 63.0, 2], [15.2, 122.1, 2], [15.6, 66.4, 2], [15.8, 29.6, 2], [16.0, 39.6, 2], [16.6, 48.9, 2], [18.3, 33.7, 2], [19.1, 56.0, 2], [19.3, 36.8, 2], [20.0, 39.3, 2], [20.5, 37.7, 2], [23.1, 36.5, 2], [24.7, 39.5, 2], [26.3, 41.3, 4], [27.8, 38.3, 2], [30.0, 40.1, 2], [32.4, 38.5, 2], [81.0, 115.2, 6], [124.2, 60.7, 2], [305.6, 435.9, 20]], "BEB_cross_section_Å²": {"8 eV": 0.169, "10 eV": 0.911, "12 eV": 2.12, "15 eV": 4.2, "20 eV": 8.79, "30 eV": 16.2, "50 eV": 23.1, "70 eV": 25.0, "100 eV": 25.0, "200 eV": 20.7, "500 eV": 12.7, "1000 eV": 7.82}, "its_peak": {"eV": 83, "Å²": 25.2}, "BEB_rate_coefficient_for_Maxwellian_electrons_m³_per_s": {"kT = 2 eV": {"value": 1.2e-15, "with_the_methods'_highest_and_lowest_ionisation_energies": [9.4e-16, 1.2e-15]}, "kT = 3 eV": {"value": 6.9e-15, "with_the_methods'_highest_and_lowest_ionisation_energies": [6e-15, 7e-15]}, "kT = 5 eV": {"value": 3.6e-14, "with_the_methods'_highest_and_lowest_ionisation_energies": [3.4e-14, 3.6e-14]}, "kT = 10 eV": {"value": 1.7e-13, "with_the_methods'_highest_and_lowest_ionisation_energies": [1.6e-13, 1.7e-13]}}, "on_G₀W₀'s_levels": {"G₀W₀_levels_[binding_eV,kinetic_eV,electrons,make-up]": [[7.2, 80.9, 2, "67% C 2p, 26% Co 3d"], [7.5, 183.3, 2, "86% Co 3d"], [8.2, 78.7, 2, "67% C 2p, 27% Co 3d"], [8.2, 132.9, 2, "59% Co 3d, 37% C 2p"], [8.6, 157.0, 2, "70% Co 3d, 25% C 2p"], [9.1, 110.0, 2, "50% C 2p, 46% Co 3d"], [9.3, 84.8, 2, "60% C 2p, 33% Co 3d"], [11.2, 33.4, 2, "83% C 2p"], [12.6, 36.5, 4, "70% C 2p, 26% H 1s"], [12.8, 37.2, 4, "74% C 2p, 21% H 1s"], [13.4, 33.7, 4, "72% C 2p, 22% H 1s"], [13.5, 38.7, 2, "70% C 2p, 20% H 1s"], [13.8, 39.2, 2, "67% C 2p, 26% H 1s"], [14.7, 29.6, 6, "69% C 2p, 23% H 1s"], [16.5, 29.5, 2, "65% C 2p, 25% H 1s"], [16.8, 36.1, 2, "59% C 2p, 21% H 1s"], [17.5, 34.9, 4, "44% C 2p, 30% H 1s"], [18.0, 36.5, 2, "51% C 2p, 24% C 2s"], [20.2, 37.6, 2, "39% C 2s, 33% C 2p"], [21.4, 40.7, 2, "46% C 2s, 29% C 2p"], [22.4, 42.5, 4, "56% C 2s, 26% C 2p"], [23.9, 39.1, 2, "57% C 2s, 24% C 2p"], [25.4, 40.8, 2, "66% C 2s"], [27.1, 39.0, 2, "63% C 2s, 25% C 2p"], [68.0, 114.3, 6, "99% Co 3p", "DFT's"], [106.0, 60.2, 2, "96% Co 3s", "DFT's"], [279.7, 435.5, 20, "99% C 1s", "DFT's"]], "BEB_cross_section_Å²": {"8 eV": 0.151, "10 eV": 1.11, "12 eV": 2.37, "15 eV": 5.24, "20 eV": 11.2, "30 eV": 20.2, "50 eV": 27.8, "70 eV": 29.7, "100 eV": 29.4, "200 eV": 24.1, "500 eV": 14.6, "1000 eV": 9.03}, "its_peak": {"eV": 78, "Å²": 29.8}, "BEB_rate_coefficient_for_Maxwellian_electrons_m³_per_s": {"kT = 2 eV": 1.4e-15, "kT = 3 eV": 8.3e-15, "kT = 5 eV": 4.5e-14, "kT = 10 eV": 2.1e-13}, "agreement": "Its first level, at 7.18 eV, is 7% above ωB97M-V's vertical ionisation energy. Its peak is 18% above that on Hartree–Fock's levels, and its rate at kT = 3 eV is 20% above theirs."}, "in_ωB97M-V": {"dipole_moment_D": 1.03, "mean_polarisability_Å³": 20.2}, "atoms_in_ωB97X-D3(BJ)_Å": "Co 0.000 0.000 0.000; C -0.238 -1.770 1.109; C -1.489 -1.270 0.638; C -2.473 -2.014 -0.217; C -1.669 0.048 1.182; C -0.511 0.361 1.944; C 0.377 -0.762 1.898; H 0.186 -2.743 0.858; H -3.131 -2.641 0.408; H -3.108 -1.318 -0.784; H -1.960 -2.673 -0.933; H -2.531 0.692 1.016; H -0.318 1.303 2.456; H 1.356 -0.821 2.372; C -0.518 0.177 -1.925; C 0.816 -0.296 -1.760; C 1.667 0.482 -0.921; C 1.090 1.647 -0.337; H -0.716 1.229 -2.155; H -1.244 -0.519 -2.356; H 1.128 -1.297 -2.075; H 2.627 0.076 -0.591; H 0.507 2.349 -0.941; H 1.634 2.112 0.491", "notes_on_the_results": {"doubts": ["The double hybrid lies 1.29 eV outside the other functionals' range for the vertical ionisation energy. Either side may be wrong, as where one determinant describes a species badly.", "In the reference determinant of B2GP-PLYP-D3(BJ), Co(MeCp)(C4H6)⁺ at the neutral's structure is a mixture of spins (⟨S²⟩ is 1.48, against 0.75 for a pure doublet), which makes B2GP-PLYP-D3(BJ) less sure."]}, "run_times": ["ωB97X-D3(BJ) relaxations of a neutral species, with its vibrations, and its single points in four functionals and with spin–orbit coupling, and its ions at that structure, its Hartree–Fock orbitals and its dipole in small fields, in PySCF (24 atoms): 2,230 s on 16 vCPUs (Intel Xeon).", "ωB97X-D3(BJ) single points of a neutral and its cation, with the neutral's Hartree–Fock orbitals and G0W0 levels, in PySCF (24 atoms): 320 s on 16 vCPUs (Intel Xeon)."]}